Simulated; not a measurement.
{"formula": "Ba2NiZnN", "space_group": "P4/mmm", "property": "electric field gradients and quadrupole couplings", "method": {"name": "r²SCAN", "program": "our DFT code", "known_error": "In our tests on 74 crystals, none a known magnet or with a U, 83 quadrupole couplings lay typically 10% from the measured ones, but small ones can be far off, and in four salts with nearly degenerate d orbitals Fe's Mössbauer splittings were mostly 1.6 to 3 times too large."}, "notes": ["The gradients are for atoms at rest. Vzz is the tensor's principal value of largest size. A coupling is the size of eQVzz/h, for the isotope's tabulated quadrupole moment Q (Stone, IAEA, INDC(NDS)-0833, 2021). A site's number counts its element's sites in the structure's order.", "The gradient at Ni is less sure than the known error says. In our repeats of gradients over 0.3 × 10²¹ V/m² that passed our other checks, our DFT code's and VASP's sizes differed by over a quarter at 17 of 48 sites of Ni and 12 of 44 of Ir, against 4% of all others.", "The gradients are those of the magnetic state, whose order, uneven filling of the orbitals or slight distortion can give a site a gradient or an asymmetry that the structure's symmetry forbids. Where it makes a site's atoms differ, the largest is given. An NQR line leaves out the hyperfine field of that order, which would split it."], "caution": "Some of these results are doubtful; see the notes after them.", "values": {"sites": {"Ba1": {"Vzz_1e21_V_per_m2": -23.9, "asymmetry": 0.55, "isotope": "137Ba", "quadrupole_coupling_size_MHz": 136, "highest_NQR_line_MHz": 71.4}, "Ba2": {"Vzz_1e21_V_per_m2": -24.2, "asymmetry": 0.64, "isotope": "137Ba", "quadrupole_coupling_size_MHz": 138, "highest_NQR_line_MHz": 73.6}, "Ni": {"Vzz_1e21_V_per_m2": -2.15, "asymmetry": 0.0, "isotope": "61Ni", "quadrupole_coupling_size_MHz": 8.43, "highest_NQR_line_MHz": 4.21}, "Zn": {"Vzz_1e21_V_per_m2": -3.16, "asymmetry": 0.0, "isotope": "67Zn", "quadrupole_coupling_size_MHz": 9.32, "highest_NQR_line_MHz": 2.8}, "N1": {"Vzz_1e21_V_per_m2": -2.3, "asymmetry": 0.0, "Vzz_axis": "along c (towards a neighbouring Ni)", "isotope": "14N", "quadrupole_coupling_size_MHz": 1.14, "highest_NQR_line_MHz": 0.852}, "N2": {"Vzz_1e21_V_per_m2": -2.28, "asymmetry": 0.0, "Vzz_axis": "along c (towards a neighbouring Ni)", "isotope": "14N", "quadrupole_coupling_size_MHz": 1.13, "highest_NQR_line_MHz": 0.845}}}, "structure": {"cell": {"a": 5.811, "c": 7.133}, "sites": [["Ba", "2e", 0, 0.5, 0.5], ["Ba", "2f", 0, 0.5, 0], ["Ni", "2g", 0, 0, 0.2497], ["Zn", "2h", 0.5, 0.5, 0.2269], ["N", "1a", 0, 0, 0], ["N", "1b", 0, 0, 0.5]], "relaxed_in": "r²SCAN", "starting_structure": "a calculated one from the Alexandria database"}, "ground_state": {"method": "r²SCAN", "program": "our DFT code", "energy_above_hull_meV_per_atom": 112, "magnetic_order": "antiferromagnetic"}, "notes_on_the_results": {"notes": ["By Löwdin's projections, N1's p orbital along the axis of Vzz holds 1.47 electrons, and the two across it 1.38 each on average; N2's p orbital along the axis of Vzz holds 1.47 electrons, and the two across it 1.39 each on average. These counts move charge from anions to cations, so they compare only between sites with like neighbours, and to about 0.03 electron. In our tests an imbalance of under 0.2 electron followed the gradient poorly.", "At Ba1, Ba2, Ni and Zn, a coarser mesh of k-points may change the gradient by up to a quarter, or by 0.04 × 10²¹ V/m² where it is small.", "The remaining notes are on the crystal's structure and ground state.", "The crystal's relaxation began in space group P4/mmm with 5 atoms in the primitive cell, and didn't keep that symmetry.", "Only some starts reach its moments, and DFT often gives such a metal moments that the real one lacks, so this one's may not be real."]}, "run_times": {"this_property": ["Our DFT code, r²SCAN single point with electric field gradients, 2 runs (20 atoms, spin-polarised): 47 s (200 k-points) and 86 s (432 k-points) on 16 vCPUs (Intel Xeon).", "Our DFT code, r²SCAN single point (20 atoms, 6×6×6 k-mesh, spin-polarised): 99 s on 16 vCPUs (Intel Xeon).", "Together these used 62 vCPU-minutes."]}}